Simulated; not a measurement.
{"fragment": "TaCp(CO)2", "formula": "TaC7H5O2", "abbreviations": {"Cp": "cyclopentadienyl, C5H5"}, "face": "Al₃Ta(110)", "about": "Part of a network of reactions for the thermal atomic layer deposition of Al3Ta on itself. The slab was cut from the crystal at rev-vdW-DF2's lattice (a = 3.846, c = 8.550 Å), and is 8.1 Å thick, with its lowest 57% of atoms held and Al outermost. In rev-vdW-DF2 it had the lowest surface energy of 23 endings of 9 low-index faces that aren't polar, each in its smallest cell, at chemical potentials midway between those of the film's equilibria with its two neighbouring solids. In rev-vdW-DF2's tests of this slab with Cl, CO and an adatom, a finer k-mesh than the energies' moved an energy of adsorption by up to 0.01 eV (0.7%), a wider cell (where the site was the same) by 0.01 eV (0.6%), and more held layers by 0.04 eV (2.3%), where the percentages are of those energies' mean size.", "method": "Plane-wave PAW DFT. rev-vdW-DF2 made the structures and vibrations, from starts that learned potentials proposed, and r²SCAN+rVV10, optB88-vdW and RPBE are single points on those structures. optB88-vdW is close kin to rev-vdW-DF2, so their agreement shows little, and RPBE has no dispersion, so it binds large fragments too weakly. A star marks what is adsorbed. Each fragment is alone in its cell on a clean face, where a film that grows is crowded and rough. Energies are electronic, with no zero-point energy unless they say so. The slab is Al88Ta24, with its lowest 64 atoms held, in a cell of 1.86 nm² by 27.5 Å, with a dipole correction. Its k-mesh is 2×2 shifted for structures and 3×3 shifted for energies, which are extrapolated from a Gaussian smearing of 0.2 eV. Each energy had a search for lower electronic states. rev-vdW-DF2's also tested for a magnet, and the other methods have spin only where it found one. Free molecules and solids were relaxed in rev-vdW-DF2 too, in cells and meshes of their own, and each method has one cutoff for them and the slab. Atoms count as bonded within 1.22 times the sum of their covalent radii plus 0.1 Å, and hollows of different stacking aren't told apart. Wavenumbers are with the slab held still, so by the reduced mass the stretch of a bond to one of its atoms is too low, by up to about half where that atom is much the lighter.", "search": "The learned potential PET-MAD relaxed 112 starts, which were made by docking it at random sites. It then tried 96 changes to the lowest. Another learned potential relaxed 144 more starts. DFT relaxed 4 of the proposed structures.", "known_errors": ["Against 9 binding energies of H, O and small molecules on Ru, Rh and Ir, derived from measurements, the mean absolute error was 0.33 eV (29% of the mean size) in rev-vdW-DF2, 0.49 (43%) in r²SCAN+rVV10, 0.33 (29%) in optB88-vdW and 0.29 (25%) in RPBE. In rev-vdW-DF2, all of them were too strong. RPBE's error is mostly that of NH₃ and two alkanes, which it binds too weakly or not at all. In rev-vdW-DF2, 7 differences between them of over 0.2 eV (0.61 on average) were 25% off, and 100% had the right sign. So rev-vdW-DF2 missed our pass mark (0.2 eV and 25%, with differences under 50% off and 85% right in sign). Trends between faces are barely tested. No measured case had a halogen, a precursor or a large ligand, or was on Mo or a compound.", "In all 26 whole reactions that were checked against tabulated enthalpies (of metal halides, carbonyls and RuO₄), all four methods put the way from the gaseous precursor to the film too far uphill, by a mean 1.6 to 1.9 eV a molecule (47% to 57% of the mean size). Their spread doesn't show this error, and how it's shared among the steps is unknown.", "A random 75 early fragments were searched again, about three times as hard and from another seed. In rev-vdW-DF2 that found a state over 0.1 eV lower (3% of a mean formation energy) in 6 of them, by at most 0.8 eV. The larger ones among them had had about 50 to 65 starts on PET-MAD, where later ones have 112."], "first_starts_that_became_something_else_on_PET-MAD": {"TaCpC(CO)* + O*": 8, "TaOCpC(CO)*": 4, "TaH(cyclo[CCHCHCHCH])(CO)2*": 2, "Ta(CCO)(Cp)* + O*": 1, "others": 1}, "formation_energy_eV": {"reaction": "Ta(solid) + 7 CH4(g) + 2 H2O(g) → TaCp(CO)2* + 13.5 H2(g)", "rev-vdW-DF2": 7.29, "r²SCAN+rVV10": 8.39, "optB88-vdW": 7.02, "RPBE": 9.28, "range": "2.26 eV, 28% of their mean size (1.37 eV without RPBE)", "signs": "agree"}, "in_rev-vdW-DF2": {"bonded": "Ta to 2 Al and 1 Ta; C to 2 Al (×2); O to 1 Al (×2)", "bonds_to_the_slab_Å": {"Ta1–Al(s)": [2.82, 2.82], "Ta1–Ta(s)": [3.37], "C12–Al(s)": [2.38, 2.53], "O13–Al(s)": [1.94], "C14–Al(s)": [2.38, 2.53], "O15–Al(s)": [1.94]}, "own_bonds_Å": {"Ta1–C2": 2.47, "Ta1–C4": 2.52, "C2–C4": 1.42, "Ta1–C6": 2.47, "C4–C6": 1.42, "Ta1–C8": 2.4, "C6–C8": 1.43, "Ta1–C10": 2.4, "C2–C10": 1.43, "C8–C10": 1.42, "Ta1–C12": 1.96, "C12–O13": 1.25, "Ta1–C14": 1.96, "C14–O15": 1.25}, "bader_charge_e": -1.68, "bader_charges_e": {"Ta1": 1.4, "C2": -0.16, "C4": -0.15, "C6": -0.16, "C8": -0.14, "C10": -0.14, "C12": 0.01, "O13": -1.32, "C14": 0.01, "O15": -1.32}, "work_function_eV": {"clean": 4.01, "with_it": 4.0}, "d_band_centre_of_the_bonded_atoms_when_clean_eV": 0.47, "largest_move_of_a_slab_atom_Å": 0.16, "poses_and_their_eV_above_it_on_the_structures_mesh": [["Ta to 2 Al and 1 Ta; C to 2 Al (×2); O to 1 Al (×2)", 0.0], ["Ta to 2 Al and 1 Ta; C to 1 Al; O to 1 Al", 0.36]], "structure_Å": "Ta1 0.00 0.00 1.89; C2 -0.57 1.91 3.34; H3 -0.16 2.91 3.17; C4 -1.82 1.43 2.86; H5 -2.53 1.99 2.25; C6 -2.00 0.10 3.33; H7 -2.86 -0.53 3.17; C8 -0.85 -0.24 4.12; H9 -0.69 -1.18 4.63; C10 0.03 0.88 4.12; H11 0.98 0.94 4.64; C12 1.96 -0.03 1.88; O13 3.19 -0.26 1.99; C14 0.50 -1.90 1.88; O15 1.01 -3.04 1.99; Ta(s) -0.81 0.64 -1.32; Al(s) -1.03 -1.88 0.05; Al(s) 1.58 1.45 0.05; Al(s) 3.80 -0.27 0.15; Al(s) 1.16 -3.62 0.15"}, "doubts": ["Some of these results are doubtful; see the notes after them."], "notes_on_the_results": {"doubts": ["In DFT 1 of its 4 starts didn't stay whole, and the lowest of those became Ta(OCCO)(Cp)*, so this minimum may be a high and short-lived one, whose energy is no guide to how strongly the face binds it."]}, "run_times": ["a search for a fragment's poses with the learned potential PET-MAD (127 atoms): 1,750 s on 16 vCPUs (Intel Xeon).", "relaxations with a learned potential, and not DFT (127 atoms): 40 s on one shared H100.", "rev-vdW-DF2 relaxation of a slab, 5 runs (112 to 127 atoms): 74 to 1,050 s each on 16 vCPUs (AMD EPYC, Intel Xeon).", "rev-vdW-DF2 single point on a slab, with a search for lower electronic states, 3 runs (112 to 127 atoms): 42 to 635 s each on 16 vCPUs (AMD EPYC, Intel Xeon).", "r²SCAN+rVV10 single point on a slab, with a search for lower electronic states, 2 runs (112 to 127 atoms): 257 to 409 s each on 16 vCPUs (AMD EPYC, Intel Xeon).", "optB88-vdW single point on a slab, with a search for lower electronic states, 2 runs (112 to 127 atoms): 103 to 309 s each on 16 vCPUs (AMD EPYC, Intel Xeon).", "RPBE single point on a slab, with a search for lower electronic states, 2 runs (112 to 127 atoms): 89 to 353 s each on 16 vCPUs (Intel Xeon).", "rev-vdW-DF2 force constants of an adsorbate by finite differences in the DFT code, 3 runs (127 atoms): 806 to 1,298 s each on 16 vCPUs (AMD EPYC, Intel Xeon)."]}